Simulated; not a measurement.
{"formula": "AgCuHgSiS4", "space_group": "I-4", "property": "point defect", "of": {"defect": "Hg vacancy"}, "method": {"name": "HSE06 supercell at one k-point, with the atoms held where r²SCAN left them after a search in PBEsol, and corrected for its size", "program": "VASP 6.6.1, with our DFT code for the band gap and the permittivities, and pydefect 0.10.1 for the correction", "known_error": "This sort of defect wasn't checked systematically, but donors' levels deeper than 0.1 eV were 0.3 eV from measured ones on average, and anion vacancies' 0.5 eV."}, "notes": ["Charges from +2 to −2 were calculated, in a supercell of 48 atoms whose images lie 10.3 Å apart. There, at one mean-value k-point, away from Γ, VASP relaxed 20 defect structures with PBEsol, and then, with r²SCAN, the best at each charge that the defect held. A relaxation stops, often at its first step in the second functional, once it is predicted to gain under 4 meV more in the first or 8 meV in the second, and that gain is counted. One that runs out of steps may have up to 50 meV left. The size correction (after Kumagai and Oba) uses a static permittivity of 10.4 to 15.5 by axis.", "The remaining notes are on the crystal's structure and ground state.", "r²SCAN puts Cu's and Ag's filled d levels too high, so such a compound's gap is typically 0.6 to 1.1 eV too narrow, and can close."], "caution": "Some of these results are doubtful; see the notes after them.", "values": {"host_band_gap_eV": 1.46, "stable_charges": [0, -1, -2], "further_charges_may_be_stable": true, "transition_levels": [{"charges": "0/-1", "above_valence_band_eV": null, "below_conduction_band_eV": null}, {"charges": "-1/-2", "above_valence_band_eV": null, "below_conduction_band_eV": null}]}, "structure": {"cell": {"a": 5.574, "c": 10.657}, "sites": [["Ag", "2a", 0, 0, 0], ["Cu", "2b", 0, 0, 0.5], ["Hg", "2c", 0, 0.5, 0.25], ["Si", "2d", 0, 0.5, 0.75], ["S", "8g", 0.197, 0.2662, 0.6277]], "relaxed_in": "r²SCAN", "starting_structure": "a calculated one from the Open Quantum Materials Database"}, "ground_state": {"method": "r²SCAN", "program": "our DFT code", "energy_above_hull_meV_per_atom": 7, "magnetic_order": "none"}, "notes_on_the_results": {"notes": ["VASP then ran HSE06 on five of the defect's structures and on the perfect cell, with the atoms held. Those are the states that were stable in r²SCAN or might become so, and the hybrid hasn't tested any other charge. The valence-band top is the perfect cell's highest level, moved by r²SCAN's step from its k-point to the true top, and the gap of 1.5 eV is HSE06's by our DFT code. These values leave out spin–orbit coupling, which narrows the ground state's gap by 0.03 eV.", "A carrier is widely spread in the hybrid. In so small a cell its exchange with itself and the size correction then make its level too deep, so that isn't settled. In our tests such acceptors came out 0.15 to 0.35 eV deeper than measured.", "As the Fermi level rises through the gap, the defect's charge goes from 0 to −1, then −2. (0/−1) isn't settled: at a charge of 0, a further hole may well be held like the one before it, but this method can't show by how much. (−1/−2) isn't settled, and came out 0.57 eV above the valence-band top and 0.90 eV below the conduction-band bottom. It isn't known whether the defect can turn positive.", "Counting from the valence-band top, the study from r²SCAN's energies, in the same gap, has (+2/−1) at 0.08 eV; (−1/−2) at 0.34 eV.", "At a charge of −2, its 4 nearest S (at first 2.60 Å away) move about 0.1 Å inwards. At a charge of −1, with one unpaired electron and 35% of the atoms' spin on three Cu and one S, its 4 nearest S (at first 2.60 Å away) move about 0.15 Å inwards.", "At a charge of −1 a carrier has a wide orbital, which in so small a cell gains up to 0.13 eV too much by exchange with itself, so it may be bound that much less.", "At a charge of 0 at least one starting structure didn't settle, or rearranged the whole cell, and is left out. At a charge of 0 or above, the vacancy's holes can bond the anions around it in many ways. So further starting structures brought those anions together, or moved one towards the empty site. The most promising new structures, if any, were also relaxed in r²SCAN, and count where it finds them clearly lower. A still lower one isn't ruled out.", "These further numbers aren't settled. By HSE06's own states, at +2, +1, 0, −1 and −2, (0/−1) lies 0.24 eV inside the valence band. The energy of so spread a hole depends on the cell. At its one k-point, the perfect crystal's highest filled level lies 0.06 eV below the valence-band top, and the hole gains up to 0.13 eV by exchange with itself.", "The study in r²SCAN has these doubts, which the hybrid hasn't tested. With the Fermi level at the conduction-band bottom, Ag on Hg's site and a distant vacancy of Ag together cost 0.6 eV less, so there this vacancy may turn into such a pair."]}, "run_times": {"this_property": ["Our DFT code, r²SCAN single point (8 atoms, 4×4×4 k-mesh): 6 s on 4 vCPUs (AMD EPYC).", "Our DFT code, HSE06 single point with band energies (8 atoms, 5×5×5 k-mesh, bands at 2 k-points): 60 s on 16 vCPUs (AMD EPYC).", "Our DFT code, r²SCAN single point with band energies (8 atoms, 128 k-points, bands at 4 k-points): 11 s on 4 vCPUs (AMD EPYC).", "Our DFT code, r²SCAN DFPT Γ-point phonons, permittivity and Born charges with their ground state (8 atoms, 245 k-points, 980-point k-mesh for the density and further k-points of its own for the field's response): 62 s on 16 vCPUs (AMD EPYC).", "pydefect, finite-size charge corrections, 22 runs: 2 to 3 s each on 4 vCPUs, summing to 49 s.", "Its runs, timed or not, include those on the perfect crystal, and the semilocal search for the defect's structures."]}}